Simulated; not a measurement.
{"formula": "BaCa2In6O12", "space_group": "P-6", "property": "electronic permittivity and Born charges", "method": {"name": "HSE06 perturbation theory, with the ions held, on the structure from r²SCAN", "program": "dft", "known_error": "In our tests of HSE06 on 19 crystals without moments, the electronic permittivity was typically 2% from the measured one, and at worst 35% too low."}, "notes": ["The indices and the reflectance, at normal incidence, hold well below the gap and above the vibrations, and the polarisability is by Clausius and Mossotti's relation. A single permittivity is a mean over directions, and the single index and the reflectance follow from the mean electronic permittivity. The principal indices are listed lowest first, and the birefringence is their spread.", "Tensors have x along a and y in the plane of a and b, and a Born tensor is that of the atom at its site's listed position, with a row for each direction of the field. An element's sites are numbered in the structure's order.", "The structure's stability wasn't tested in HSE06.", "The remaining notes are on the crystal's structure and ground state.", "The gap in r²SCAN is typically 20 to 30% too narrow, by our tests."], "values": {"electronic_permittivity": 4.02, "refractive_index": 2.0, "principal_refractive_indices": [1.995, 1.995, 2.023], "birefringence": 0.028, "reflectance_below_the_gap": 0.112, "electronic_polarisability_Å3_per_formula_unit": 33.1, "electronic_permittivity_tensor": [[3.98, 0, 0], [0, 3.98, 0], [0, 0, 4.09]], "born_charges_e": [{"site": "Ba", "mean": 2.77, "tensor": [[3.12, 0.1, 0], [-0.1, 3.12, 0], [0, 0, 2.08]]}, {"site": "Ca1", "mean": 2.5, "tensor": [[2.46, -0.02, 0], [0.02, 2.46, 0], [0, 0, 2.57]]}, {"site": "Ca2", "mean": 2.47, "tensor": [[2.38, 0.01, 0], [-0.01, 2.38, 0], [0, 0, 2.66]]}, {"site": "In1", "mean": 3.31, "tensor": [[3.19, -0.22, 0], [-0.22, 3.24, 0], [0, 0, 3.5]]}, {"site": "In2", "mean": 3.29, "tensor": [[2.99, 0.08, 0], [0.16, 3.37, 0], [0, 0, 3.5]]}, {"site": "O1", "mean": -2.31, "tensor": [[-2.13, -0.21, 0], [-0.22, -2.61, 0], [0, 0, -2.18]]}, {"site": "O2", "mean": -2.28, "tensor": [[-2.21, -0.03, 0], [-0.04, -2.17, 0], [0, 0, -2.46]]}, {"site": "O3", "mean": -2.25, "tensor": [[-2.11, 0.02, 0], [0, -2.22, 0], [0, 0, -2.43]]}, {"site": "O4", "mean": -2.34, "tensor": [[-2.27, 0.3, 0], [0.33, -2.39, 0], [0, 0, -2.36]]}]}, "structure": {"cell": {"a": 9.907, "c": 3.249}, "sites": [["Ba", "1a", 0, 0, 0], ["Ca", "1c", "1/3", "2/3", 0], ["Ca", "1f", "2/3", "1/3", 0.5], ["In", "3j", 0.005, 0.3531, 0], ["In", "3k", 0.3525, 0.3482, 0.5], ["O", "3j", 0.1126, 0.8019, 0], ["O", "3j", 0.5316, 0.3975, 0], ["O", "3k", 0.1304, 0.5285, 0.5], ["O", "3k", 0.2859, 0.1017, 0.5]], "relaxed_in": "r²SCAN", "starting_structure": "a calculated one from the Materials Project"}, "ground_state": {"method": "r²SCAN", "program": "dft", "energy_above_hull_meV_per_atom": 0, "magnetic_order": "none"}, "notes_on_the_results": {"notes": ["The remaining notes are on the crystal's structure and ground state.", "The crystal's relaxation began in space group P3 with 21 atoms in the primitive cell, and ended within 0.03 Å of the higher symmetry of space group P-6."]}, "run_times": {"this_property": ["HSE06 single point (21 atoms, 24 k-points): 23 s on 16 vCPUs (AMD EPYC).", "HSE06 DFPT permittivity and Born charges with their ground state (21 atoms, 24 k-points, further k-points of its own for the field's response): 77 s on 16 vCPUs (AMD EPYC).", "Together these used 27 vCPU-minutes."]}}